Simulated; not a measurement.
{"formula": "TiNb3O6", "space_group": "R-3", "property": "electronic permittivity and Born charges", "method": {"name": "HSE06 perturbation theory, with the ions held, on the structure from r²SCAN+U (U = 1.4 eV on Ti)", "program": "dft", "known_error": "In our tests of HSE06 on 19 crystals without moments, the electronic permittivity was typically 2% from the measured one, and at worst 35% too low."}, "notes": ["The structure's stability wasn't tested in HSE06.", "The remaining notes are on the crystal's structure and ground state.", "In our tests on oxides, the gap in r²SCAN with a U missed measured ones by 0.5 eV on average, and was about as often too wide as too narrow."], "caution": "Some of these results are doubtful; see the notes after them.", "values": {"electronic_permittivity": null, "refractive_index": null, "principal_refractive_indices": null, "birefringence": null, "reflectance_below_the_gap": null, "electronic_polarisability_Å3_per_formula_unit": null, "electronic_permittivity_tensor": null, "born_charges_e": null}, "structure": {"cell": {"a": 7.933, "c": 14.421}, "sites": [["Ti", "6c", 0, 0, 0.2266], ["Nb", "18f", 0.0215, 0.2169, 0.4223], ["O", "18f", 0.0271, 0.2063, 0.6732], ["O", "18f", 0.0768, 0.2377, 0.1666]], "relaxed_in": "r²SCAN+U (U = 1.4 eV on Ti)", "starting_structure": "a calculated one from the Materials Project"}, "ground_state": {"method": "r²SCAN+U", "program": "dft", "energy_above_hull_meV_per_atom": 0, "magnetic_order": "none"}, "notes_on_the_results": {"notes": ["The numbers that follow are only as calculated, and are too unsure to count as results. The response to a field didn't converge with the k-points of our usual mesh, and no finer one was run.", "Electronic permittivity ε∞, with the ions held: 7.65 in the plane of a and b and 7.13 along c, with a mean of 7.48. Well below the gap and above the vibrations, the mean gives a refractive index of 2.735, and the birefringence is 0.097, with the lower index for a field along c.", "Born charges in e, as means over directions: Ti +6.73 (principal values +4.92, +7.63 and +7.63), Nb +3.06 (principal values +1.83, +3.36 and +3.98), O1 −2.55 (principal values −4.49, −2.12 and −1.04), O2 −2.75 (principal values −6.00, −1.43 and −0.81).", "Where the gap without exact exchange is narrow or closed, as it is here, HSE06's electronic permittivity can be far off."]}, "run_times": {"this_property": ["HSE06 single point (20 atoms, 50 k-points): 57 s on 16 vCPUs (AMD EPYC).", "HSE06 DFPT permittivity and Born charges with their ground state (20 atoms, 50 k-points): 42 min on 16 vCPUs (AMD EPYC).", "Together these used 11 vCPU-hours."]}}